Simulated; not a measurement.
{"formula": "Sr2SiO4", "space_group": "P2_1/c", "property": "point defect", "of": {"defect": "Si vacancy"}, "method": {"name": "r²SCAN supercell at one k-point, searched from several starting structures in PBEsol, corrected for its size, and set against HSE06's band edges", "program": "VASP 6.6.1, with our DFT code for the band edges and the permittivity, and pydefect 0.10.1 for the correction", "known_error": "This sort of defect wasn't checked systematically, but donors' levels deeper than 0.1 eV were 0.4 eV from measured ones on average, and anion vacancies' 0.6 eV; formation energies were 0.5 eV off for Schottky and Frenkel pairs, nearly all in halides, and a like calculation of neutral oxygen vacancies was 0.8 eV off."}, "notes": ["Charges from +2 to −4 were calculated, in a supercell of 112 atoms whose images lie 12.1 Å apart. There, at one mean-value k-point, away from Γ, VASP relaxed 60 defect structures with PBEsol, and then, with r²SCAN, the best at each charge that the defect held. A relaxation stops, often at its first step in the second functional, once it is predicted to gain under 4 meV more in the first or 8 meV in the second, and that gain is counted. One that runs out of steps may have up to 50 meV left. The size correction (after Kumagai and Oba) uses a static permittivity of 9.8 to 14.8 by axis.", "Only the nearest neighbours are listed, so longer bonds may be left out.", "The remaining notes are on the crystal's structure and ground state.", "The gap in r²SCAN is typically 20 to 30% too narrow, by our tests."], "caution": "Some of these results are doubtful; see the notes after them.", "values": {"stable_charges": null, "transition_levels": null, "formation_energy_with_fermi_level_at_valence_band_top_eV": null, "formation_energy_with_fermi_level_in_mid_gap_eV": null}, "structure": {"cell": {"a": 5.672, "b": 7.089, "c": 11.007, "beta": 117.84}, "sites": [["Sr", "4e", 0.0296, 0.0004, 0.3026], ["Sr", "4e", 0.3135, 0.1579, 0.0767], ["Si", "4e", 0.3394, 0.7212, 0.0812], ["O", "4e", 0.155, 0.6773, 0.6411], ["O", "4e", 0.2428, 0.6817, 0.4291], ["O", "4e", 0.2908, 0.0042, 0.5699], ["O", "4e", 0.3459, 0.2307, 0.8222]], "relaxed_in": "r²SCAN", "starting_structure": "a calculated one from the Materials Project"}, "ground_state": {"method": "r²SCAN", "program": "our DFT code", "energy_above_hull_meV_per_atom": 0, "magnetic_order": "none"}, "notes_on_the_results": {"notes": ["The band edges are HSE06's, by our DFT code, 6.3 eV apart. Aligned by the mean electrostatic potential, HSE06's valence-band top lies 0.79 eV below r²SCAN's, and its conduction-band bottom 0.13 eV above r²SCAN's, whose gap is 5.41 eV with the supercell's settings. Unless it is said below, a deep level stays put while those edges move, so its depth changes by that edge's shift.", "The defect's levels aren't settled, since at a charge of +2, 0, −1 and −2 a run didn't finish or didn't settle.", "The study goes on without counting those runs of the defect, so none of the numbers below is settled. As the Fermi level rises through the gap, the defect's charge goes from +2 to +1, then 0, then −2, then −4. (+2/+1) lies 1.43 eV above the valence-band top and 4.91 eV below the conduction-band bottom. (+1/0) lies 1.88 eV above the valence-band top and 4.45 eV below the conduction-band bottom. (0/−2) lies 2.66 eV above the valence-band top and 3.68 eV below the conduction-band bottom. It takes more than one electron at once (negative U), and there the charge −1 lies 0.16 eV higher. (−2/−4) lies 3.30 eV above the valence-band top and 3.04 eV below the conduction-band bottom. It takes more than one electron at once, but there the charge −3 lies 0.07 eV higher, so near that a negative U isn't shown.", "At a charge of −4, one Sr atom nearby moves 1.3 Å towards the site, and then has 5 O at 2.31 to 2.73 Å. At a charge of −2, one O atom nearby moves 1.2 Å, and then has 1 O at 1.51 Å. At a charge of 0, one O atom nearby moves 1.6 Å, into the empty site, and then has 2 O at 1.47 Å. At a charge of +1, with one unpaired electron and 90% of the atoms' spin on three O, one O atom nearby moves 1.4 Å, and then has 1 O at 1.41 Å, while one other O atom moves 0.8 Å, and 4 atoms have between them formed 2 O–O bonds of 1.41 to 1.46 Å. At a charge of +2, one O atom nearby moves 1.5 Å, into the empty site, and then has 2 O at 1.40 to 1.56 Å, while one other O atom moves 0.9 Å towards the site, and 4 atoms have between them formed 3 O–O bonds of 1.40 to 1.56 Å.", "Formation energy, not settled: 2.40 eV with the Fermi level in mid-gap (0.10 eV at the valence-band top and −10.02 eV at the conduction-band bottom), under the conditions of growth that favour the defect most, with a chemical potential, counted from the element at 0 K, of −8.97 eV for Si, in equilibrium with O₂ gas at 1000 K and 1 bar and solid SrO from the Materials Project. Under the conditions that favour it least, it costs 8.97 eV more. Where the energy is below zero, the defect would form until it had moved the Fermi level.", "At a charge of −4 the defect can capture a hole from the valence-band top, which frees 3.23 eV. Its luminescence isn't settled, since its levels aren't, so these numbers are only for information. The atoms then move, by 4.1 amu^½ Å in mass-weighted distance, and give 0.93 eV to phonons, so the emission peaks at 2.30 eV. Of that relaxation, 0.41 eV is the correction for the cell's size, mostly for the ions' polarisation beyond it. The motion and its forces are only those within the cell. By the forces that set off that motion, the phonons' mean energy is 42 meV, and so the Huang–Rhys factor is 22. That makes the band 0.46 eV wide at half its height in the cold, and 0.57 eV at 300 K. The two states' parabolas cross 1.4 eV up, which is the classical barrier to capture without light. Any error in HSE06's gap passes into these energies. This capture is at the level (−3/−4), 3.23 eV above the valence-band top and 3.11 eV below the conduction-band bottom. That isn't among the levels above, since the state at a charge of −3 misses being stable by 0.07 eV where it comes nearest. In that state, with one unpaired electron and 72% of the atoms' spin on one O, one Sr atom nearby moves 1.1 Å towards the site, and then has 5 O at 2.35 to 2.66 Å, while one other Sr atom moves 0.6 Å towards the site.", "At a charge of +2, 0, −1 and −2 at least one starting structure didn't settle, or rearranged the whole cell, and is left out. At a charge of −2 or above, the vacancy's holes can bond the anions around it in many ways. So further starting structures brought those anions together, or moved one towards the empty site. The most promising new structures, if any, were also relaxed in r²SCAN, and count where it finds them clearly lower. A still lower one isn't ruled out."]}, "run_times": {"this_property": ["Our DFT code, r²SCAN single point (28 atoms, 24 k-points): 17 s on 4 vCPUs (AMD EPYC).", "Our DFT code, HSE06 single point with band energies (28 atoms, 18 k-points, bands at 6 k-points): 2.5 min on 16 vCPUs (AMD EPYC).", "Our DFT code, r²SCAN single point with band energies (28 atoms, 48 k-points, bands at 4 k-points): 12 s on 16 vCPUs (AMD EPYC).", "Our DFT code, r²SCAN DFPT Γ-point phonons, permittivity and Born charges with their ground state (28 atoms, 24 k-points, further k-points of its own for the field's response): 69 s on 16 vCPUs (AMD EPYC).", "pydefect, finite-size charge corrections, 51 runs: 2 to 4 s each on 4 vCPUs, summing to 2.2 min.", "Its runs, timed or not, include those on the perfect crystal, and any on an element, but not those behind its hull of competing phases."]}}